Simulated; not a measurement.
{"formula": "TeSe5", "space_group": "C2", "property": "large polarons", "method": {"name": "r²SCAN+rVV10, by Fröhlich's model and Feynman's solution of it, from the band masses, the Born charges and the vibrations at Γ, with the response to a field in r²SCAN", "program": "dft", "known_error": "In our tests on six simple semiconductors and halides, the electrons' coupling lay within 20% of the value that follows from measurements in five (listed by Devreese, arXiv:cond-mat/0004497) and was half of it in CuCl (whose measured phonon we took from memory), and holes, edges of d or f bands and compounds of Pb, Bi or Po weren't tested."}, "notes": ["Spin–orbit coupling is left out. Where the edge is made of the p, d or f levels of Te or Se, it can change a mass severalfold, and the other values change with the mass.", "Masses are in electron masses, at the polar phonons' energy from each band edge, and α is the Fröhlich coupling. The model leaves out short-range forces, which can trap a carrier whatever its α.", "Here k is in the reciprocal vectors of the cell that is given.", "The remaining notes are on the crystal's structure and ground state.", "Without spin–orbit coupling, a narrow gap in r²SCAN+rVV10 of a compound of Sb, Te, Hg or Tl can be too wide as well as too narrow."], "caution": "Some of these results are doubtful; see the notes after them.", "structure": {"cell": {"a": 7.541, "b": 4.278, "c": 10.382, "beta": 90.66}, "sites": [["Te", "2a", 0, 0, 0], ["Se", "2b", 0, 0.9516, 0.5], ["Se", "4c", 0.1146, 0.6126, 0.3391], ["Se", "4c", 0.1149, 0.6164, 0.824]], "relaxed_in": "r²SCAN+rVV10", "starting_structure": "a calculated one, made by putting other elements into a structure from the Materials Project or the Crystallography Open Database and relaxing it with the learned potential PET-OMat"}, "values": {"electron_frohlich_coupling": 0.162, "electron_polaron_binding_meV": 2.5, "electron_polaron_mass_m_e": 0.18, "hole_frohlich_coupling": null, "hole_polaron_binding_meV": null, "hole_polaron_mass_m_e": null, "mean_longitudinal_polar_phonon_meV": 15}, "ground_state": {"method": "r²SCAN+rVV10", "program": "dft", "energy_above_hull_meV_per_atom": 1, "magnetic_order": "none"}, "notes_on_the_results": {"notes": ["ε∞ is 12.86 and ε₀ is 15.2, and 1/ε∞ − 1/ε₀, as a mean over directions, is 0.0122. The longitudinal polar modes that screen most lie between 7 and 18 meV.", "Electrons, at a point near k = (1, 0.33, 0): the conductivity mass is 0.18, and α uses ⟨√m⟩² = 0.18. Summed over the polar modes, α is 0.16, and with a mean phonon of 15 meV the length √(ħ/2mω) is 37.1 Å. The polaron is bound by 2.5 meV, and its mass is 0.18.", "Holes, at a point near k = (0.76, 0.4, −0.04): the conductivity mass is 0.35, and α uses ⟨√m⟩² = 0.52. Summed over the polar modes, α is 0.27, and with a mean phonon of 15 meV the length √(ħ/2mω) is 21.9 Å. The polaron is bound by 4.1 meV, and its mass is 0.37. With the band's anisotropy, the coupling is taken to add to the polaron's mass as α = 0.39 would in a round band. By direction and band, the masses run from about 0.14 to 2.1 or more, so one mass stands for them only roughly. None of these numbers for the holes counts as a value, since in r²SCAN+rVV10 another valley, or a flat stretch of the band, lies within 0.05 eV of their edge, and the model leaves that out.", "With so narrow a calculated gap, ε∞ and a light band's mass can be far off, and the polarons' values with them.", "The remaining notes are on the crystal's structure and ground state.", "The crystal's relaxation began in space group P1 with 6 atoms in the primitive cell, and ended within 0.03 Å of the higher symmetry of space group C2."]}, "run_times": {"this_property": ["r²SCAN+rVV10 finite-difference Γ-point phonons with their ground state (6 atoms, 168 k-points): 11 min on 16 vCPUs (Intel Xeon).", "r²SCAN DFPT permittivity and Born charges with their ground state (6 atoms, 168 k-points, 256-point k-mesh for the field's response in a reduced basis): 1.9 min on 16 vCPUs (AMD EPYC).", "r²SCAN+rVV10 single point with band energies, 2 runs (6 atoms, 60 k-points, bands at 393 k-points): 19 to 33 s each on 16 vCPUs (AMD EPYC).", "r²SCAN+rVV10 single point with band energies, 5 runs (6 atoms, 60 k-points): from 28 s (bands at 1 k-point) to 43 s (bands at 45 k-points) on 4 vCPUs, summing to 2.7 min.", "Together these used 3.8 vCPU-hours."]}}